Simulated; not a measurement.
{"formula": "AuSn3Sb2", "space_group": "Immm", "property": "Mössbauer parameters", "of": {"nucleus": "119Sn"}, "method": {"name": "r²SCAN+rVV10", "program": "dft", "known_error": "In our tests its isomer shifts missed 27 measured ones by 0.12 mm/s on average, and its splittings were typically a quarter off, and too large for tin(II)."}, "notes": ["The parameters are for atoms at rest. Velocities are for the γ ray of 23.87 keV. The splitting has the sign of eQVzz, for the excited level's tabulated quadrupole moment Q of −132 mb (Stone, IAEA, INDC(NDS)-0833, 2021). A site's number counts its element's sites in the structure's order.", "The isomer shift is against CaSnO₃ or SnO₂, from the density at the nucleus by a straight line that is fitted to the measured shifts of 27 sites. How well it ranks similar crystals hasn't been tested.", "Spin–orbit coupling is left out, which can move the gradients at and beside Au, Sn and Sb. In our tests it moved some heavy elements' by next to nothing, and Bi's in Bi₂Se₃ by over half."], "values": {"sites": {"Sn1": {"isomer_shift_mm_per_s": 2.63, "quadrupole_splitting_mm_per_s": 0.22, "Vzz_1e21_V_per_m2": -2.58, "asymmetry": 0.18, "Vzz_axis": "along c (towards a neighbouring Sb)"}, "Sn2": {"isomer_shift_mm_per_s": 2.64, "quadrupole_splitting_mm_per_s": 1.02, "Vzz_1e21_V_per_m2": -12.3, "asymmetry": 0.08, "Vzz_axis": "along c (towards a neighbouring Au)"}}, "mean_isomer_shift_mm_per_s": 2.64}, "structure": {"cell": {"a": 3.305, "b": 5.239, "c": 17.789}, "sites": [["Au", "2a", 0, 0, 0], ["Sn", "2c", 0.5, 0.5, 0], ["Sn", "4i", 0, 0, 0.1541], ["Sb", "4i", 0, 0, 0.3269]], "relaxed_in": "r²SCAN+rVV10", "starting_structure": "a calculated one from the Alexandria database"}, "ground_state": {"method": "r²SCAN+rVV10", "program": "dft", "energy_above_hull_meV_per_atom": 129, "magnetic_order": "none"}, "notes_on_the_results": {"notes": ["At Sn1, a coarser mesh of k-points changes the quadrupole splitting by 0.04 mm/s.", "By Löwdin's projections, Sn1's valence shell holds 1.70 s and 2.45 p electrons, of which the p orbital along the axis of Vzz holds 0.76 electrons, and the two across it 0.85 each on average; Sn2's valence shell holds 1.66 s and 2.39 p electrons, of which the p orbital along the axis of Vzz holds 0.92 electrons, and the two across it 0.73 each on average. These counts move charge from anions to cations, so they compare only between sites with like neighbours, and to about 0.03 electron. In our tests an imbalance of under 0.2 electron followed the gradient poorly. In a few test crystals an s electron was worth about +3.6 mm/s of shift, and a p electron −0.4."]}, "run_times": {"this_property": ["r²SCAN+rVV10 single point with electric field gradients, 2 runs (6 atoms): 13 s (1,280 k-points) and 30 s (3,125 k-points) on 16 vCPUs (Intel Xeon).", "r²SCAN+rVV10 single point (6 atoms, 560 k-points): 33 s on 4 vCPUs (Intel Xeon).", "Together these used 14 vCPU-minutes."]}}